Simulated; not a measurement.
{"formula": "Y3Al5O12", "space_group": "Ia-3d", "property": "a dopant's or impurity's charge states, levels and formation energy", "of": {"defect": "Cd on Al's site", "site": ["Al", "16a", 0, 0, 0]}, "series": ["Guests on Al's site in Y3Al5O12 (Ia-3d)", "Cd on Al's site in different crystals"], "results": {"r²SCAN": {"method": {"name": "r²SCAN supercell at one k-point, searched from several starting structures in PBEsol, corrected for its size, and set against HSE06's band edges, with the energies of the states that are stable or nearly so from a larger supercell of 160 atoms", "program": "VASP 6.6.1 for the supercells and the alignment of the band edges, and our DFT code for the host's permittivities, gap in HSE06 and competing phases, with our own scripts for the search, the relaxations and the size correction", "known_error": "As it's run here, 23 levels of single acceptors were 0.20 eV from measured ones on average, or 48% of their mean depth, and mostly too deep. It gave no value for 1 more, which may be the harder ones. The tests of the method as it's run here weren't blind: the calculation, and our rules for which values count, were refined after results on those cases had been seen, though nothing was fitted to them. With earlier builds and no larger supercell, a blind test missed our pass mark on 15 acceptors, whose depths were 0.20 eV from measured ones on average (75% of the mean depth), and mostly too large. Localised holes have come out as much as 0.8 eV too deep, which for Zn in Ga₂O₃ was 108% of the measured depth. Formation energies were checked only for 8 interstitial 3d metals in Si, and were 0.43 eV (16%) from measured ones on average, and mostly too low.", "formation_energies": "They are VASP's, all lowered by 0.18 eV, which is our DFT code's difference from it on single points at a charge of −1, each with its own elements. That is because VASP's PAW files here are lighter."}, "values": {"host_band_gap_in_HSE06_eV": 6.25, "stable_charges": [0, -1], "further_charges_may_be_stable": true, "transition_levels": [{"charges": "0/-1", "rests_on": "the carrier's orbital in the distorted cell without it, which avoids self-interaction", "above_valence_band_eV": 1.68, "below_conduction_band_eV": 4.57, "kind": "hole localised at the defect"}], "formation_energy_with_fermi_level_at_valence_band_top_eV": {"0": 2.41, "-1": 4.09}, "formation_energy_with_fermi_level_in_mid_gap_eV": 0.96, "growth_for_these_energies": {"favours_the_defect": "most", "chemical_potentials_from_elements_at_0_K_eV": {"Cd": -1.42, "Al": -6.85}, "in_equilibrium_with": ["O₂ gas at 1000 K and 1 bar", "solid CdO from the Materials Project", "solid YAlO₃ from the Materials Project"]}, "unpaired_electrons": {"0": 1, "-1": 0}}, "bader_charges": {"method": "Bader's partition of r²SCAN's density in our DFT code, on VASP's structures and spins, in units of e. They are usually much smaller than formal charges.", "by_the_cell's_charge": {"−1": {"guest": 1.31, "atom_that_it_replaces": 2.61, "nearest_neighbours": [{"element": "O", "count": 6, "mean_charge": -1.54, "in_the_perfect_crystal": -1.64}]}}}, "second_code": {"method": "Our DFT code repeated the stable states in r²SCAN as single points on VASP's structures and spins, with its own PAW files and its own energies of the elements. It then searched each for a lower electronic state, with the spin free and the atoms held. The structures, the band edges, any change in a larger supercell and any hydrogen-like estimate are taken from the first calculation, so those aren't checked. For a localised carrier only the closed shell at its structure was repeated, since its energy is taken from that.", "levels_above_valence_band": {"(0/−1)": {"VASP_eV": 1.68, "dft_eV": 1.7, "difference_as_percent_of_the_gap": 0.3}}, "formation_energy_from_the_elements_in_mid_gap": {"VASP_eV": 6.58, "dft_eV": 6.39, "difference_as_percent": -2.8}, "search_by_charge": {"−1": "It found no state more than 0.05 eV lower."}}}, "HSE06": {"method": {"name": "HSE06 supercell at one k-point, with the atoms relaxed from where r²SCAN left them after a search in PBEsol, and corrected for its size, with r²SCAN's changes of energy in a larger supercell of 160 atoms", "program": "Our DFT code, after the semilocal runs in VASP 6.6.1, with our own scripts for the search, the relaxations and the size correction", "known_error": "As it's run here, 22 levels of single acceptors were 0.12 eV from measured ones on average, or 29% of their mean depth. It gave no value for 2 more, which may be the harder ones. The tests of the method as it's run here weren't blind: the calculation, and our rules for which values count, were refined after results on those cases had been seen, though nothing was fitted to them. It usually binds a localised hole less deeply than the study in r²SCAN does."}, "values": {"host_band_gap_eV": 6.28, "stable_charges": [1, 0, -1], "further_charges_may_be_stable": true, "transition_levels": [{"charges": "+1/0", "above_valence_band_eV": 0.82, "below_conduction_band_eV": 5.47}, {"charges": "0/-1", "above_valence_band_eV": 1.12, "below_conduction_band_eV": 5.17}], "capture_of_a_carrier": {"charge_before": 0, "captures": "electron", "zero_phonon_line_eV": 5.17, "relaxation_energy_eV": 0.83, "mean_phonon_energy_meV": 76, "huang_rhys_factor": 10.9, "classical_barrier_to_nonradiative_capture_eV": 5.69, "emission_peak_if_radiative_eV": 4.34, "emission_width_at_300_K_eV": 0.62}}}, "DD-RSH-CAM": {"method": {"name": "DD-RSH-CAM supercell at one k-point, with the atoms relaxed from where r²SCAN left them after a search in PBEsol, and corrected for its size, with r²SCAN's changes of energy in a larger supercell of 160 atoms", "program": "Our DFT code, after the semilocal runs in VASP 6.6.1, with our own scripts for the search, the relaxations and the size correction", "known_error": "As it's run here, 20 levels of single acceptors were 0.53 eV from measured ones on average, or 122% of their mean depth, and mostly too deep. We count that as a miss. It gave no value for 4 more, which may be the harder ones. The tests of the method as it's run here weren't blind: the calculation, and our rules for which values count, were refined after results on those cases had been seen, though nothing was fitted to them. Localised holes have come out over 1 eV too deep, which for Li in MgO is over 150% of the measured depth."}, "values": {"host_band_gap_eV": 8.08, "stable_charges": [1, 0, -1], "further_charges_may_be_stable": true, "transition_levels": [{"charges": "+1/0", "above_valence_band_eV": 1.74, "below_conduction_band_eV": 6.34}, {"charges": "0/-1", "above_valence_band_eV": 1.87, "below_conduction_band_eV": 6.21}], "capture_of_a_carrier": {"charge_before": 0, "captures": "electron", "zero_phonon_line_eV": 6.21, "relaxation_energy_eV": 0.87, "mean_phonon_energy_meV": 77, "huang_rhys_factor": 11.3, "classical_barrier_to_nonradiative_capture_eV": 8.21, "emission_peak_if_radiative_eV": 5.34, "emission_width_at_300_K_eV": 0.64}}}}, "formation_energy_from_the_elements_in_mid_gap": {"about": "The guest comes from its element at 0 K, and any atom that it replaces returns to its own, so no compound limits their chemical potentials. The Fermi level is in the middle of HSE06's gap, and each method has its own lowest charge there. The elements have r²SCAN's structures and magnetic orders in each method, but for weak moments and moves worth under 0.05 eV, and any change that r²SCAN found in a larger supercell is added in each. Unless it's noted otherwise, the r²SCAN and rev-vdW-DF2 values are VASP's, shifted by our DFT code's difference from it on single points in r²SCAN. The HSE06 value comes from the same code and supercells as its levels, with no dispersion forces. The rev-vdW-DF2 value comes from single points in VASP on r²SCAN's structures and spins, at each charge within 0.5 eV of the lowest in r²SCAN. HSE06's and rev-vdW-DF2's formation energies haven't been checked against measurements.", "r²SCAN": {"program": "VASP, shifted towards our DFT code", "charge": -1, "energy_eV": 6.39}, "HSE06": {"program": "our DFT code", "charge": -1, "energy_eV": 6.38, "by_charge_with_fermi_level_at_valence_band_top_eV": {"+1": 7.59, "0": 8.41, "−1": 9.53}}, "rev-vdW-DF2": {"program": "VASP, shifted towards our DFT code", "charge": -1, "energy_eV": 6.41}, "agreement": {"on_the_sign": "they agree", "spread_eV": 0.03, "spread_as_percent_of_the_mean_size": 0}}, "explaining_quantities": {"about": "These are for the first supercell, and the charges that came out stable, except those whose energy is only an estimate. Each functional relaxes from the last one's structure, and stops once it's predicted to gain under 8 meV more (16 in r²SCAN, after its first step), so distances may be a few hundredths of an Å off its own minimum, or still the last one's. One k-point can split bonds that should be equal, by as much as 6% for a soft centre in a narrow gap, and so a splitting of that size doesn't show a real distortion. A guest's move off its site may be false too. Orbitals are Kohn–Sham ones at the supercell's one k-point, which misses the band edges, and count from that functional's own valence-band top with no correction for the cell's charge, so they aren't transition levels. The nearest atoms needn't all be bonded.", "host_band_edges_on_r²SCAN's_structure_with_the_mean_potentials_aligned": {"r²SCAN": {"valence_band_top_eV": 0.0, "conduction_band_bottom_eV": 5.12}, "HSE06": {"valence_band_top_eV": -0.83, "conduction_band_bottom_eV": 5.42}}, "host_static_permittivity_in_r²SCAN_principal_values": [11.2, 11.2, 11.2], "r²SCAN": {"moments_and_shares": "within VASP's atomic spheres", "nearest_atoms_of_the_replaced_atom_Å": {"O": [1.92, 1.92, 1.92, 1.92, 1.92, 1.92]}, "by_charge": {"0": {"nearest_atoms_Å": {"O": [2.22, 2.22]}, "guest_off_its_site_Å": 0.0, "largest_move_of_a_host_atom_Å": 0.32, "percent_of_the_trapped_carrier_on_the_guest": 29}, "-1": {"nearest_atoms_Å": {"O": [2.22, 2.22, 2.22, 2.22, 2.22, 2.22]}, "guest_off_its_site_Å": 0.0, "largest_move_of_a_host_atom_Å": 0.32, "the_cell's_moment_μB": 0, "highest_filled_orbital": {"eV": 0.63, "percent_on_the_guest": 18}, "lowest_empty_orbital": {"eV": 5.42, "percent_on_the_guest": 0}}}}, "HSE06": {"moments_and_shares": "Hirshfeld's and Voronoi's, in our DFT code", "nearest_atoms_of_the_replaced_atom_Å": {"O": [1.93, 1.93, 1.92, 1.93, 1.93, 1.93]}, "by_charge": {"+1": {"guest_off_its_site_Å": 0.0, "largest_move_of_a_host_atom_Å": 0.21, "the_cell's_moment_μB": 2, "moment_on_the_guest_μB": 0.27, "highest_filled_orbital": {"eV": -0.14, "percent_on_the_guest": 1}, "lowest_empty_orbital": {"eV": 1.38, "percent_on_the_guest": 15}}, "0": {"nearest_atoms_Å": {"O": [2.13, 2.13, 2.13, 2.13, 2.22, 2.22]}, "guest_off_its_site_Å": 0.0, "largest_move_of_a_host_atom_Å": 0.31, "the_cell's_moment_μB": 1, "moment_on_the_guest_μB": 0.16, "highest_filled_orbital": {"eV": 0.57, "percent_on_the_guest": 12}, "lowest_empty_orbital": {"eV": 1.46, "percent_on_the_guest": 18}}, "-1": {"nearest_atoms_Å": {"O": [2.21, 2.21, 2.21, 2.21, 2.21, 2.21]}, "guest_off_its_site_Å": 0.0, "largest_move_of_a_host_atom_Å": 0.3, "the_cell's_moment_μB": 0, "highest_filled_orbital": {"eV": 0.63, "percent_on_the_guest": 14}, "lowest_empty_orbital": {"eV": 6.57, "percent_on_the_guest": 0}}}}, "DD-RSH-CAM": {"moments_and_shares": "Hirshfeld's and Voronoi's, in our DFT code", "nearest_atoms_of_the_replaced_atom_Å": {"O": [1.92, 1.92, 1.92, 1.92, 1.92, 1.92]}, "by_charge": {"+1": {"nearest_atoms_Å": {"O": [2.11, 2.11, 2.11, 2.11, 2.11, 2.11]}, "guest_off_its_site_Å": 0.0, "largest_move_of_a_host_atom_Å": 0.21, "the_cell's_moment_μB": 2, "moment_on_the_guest_μB": 0.21, "highest_filled_orbital": {"eV": 0.25, "percent_on_the_guest": 3}, "lowest_empty_orbital": {"eV": 3.16, "percent_on_the_guest": 15}}, "0": {"nearest_atoms_Å": {"O": [2.13, 2.13, 2.22, 2.22]}, "guest_off_its_site_Å": 0.0, "largest_move_of_a_host_atom_Å": 0.31, "the_cell's_moment_μB": 1, "moment_on_the_guest_μB": 0.13, "highest_filled_orbital": {"eV": 0.69, "percent_on_the_guest": 11}, "lowest_empty_orbital": {"eV": 3.03, "percent_on_the_guest": 17}}, "-1": {"nearest_atoms_Å": {"O": [2.21, 2.21, 2.21, 2.21, 2.21, 2.21]}, "guest_off_its_site_Å": 0.0, "largest_move_of_a_host_atom_Å": 0.31, "the_cell's_moment_μB": 0, "highest_filled_orbital": {"eV": 0.61, "percent_on_the_guest": 11}, "lowest_empty_orbital": {"eV": 8.4, "percent_on_the_guest": 0}}}}}, "structure": {"host": {"relaxed_in": "r²SCAN", "relaxed_by": "our DFT code", "cell": {"a": 12.01}, "sites": [["Y", "24c", 0.125, 0, 0.25], ["Al", "16a", 0, 0, 0], ["Al", "24d", 0.375, 0, 0.25], ["O", "96h", 0.0307, 0.0504, 0.649]], "starting_structure": "a measured one from the Crystallography Open Database"}, "defect_in_r²SCAN": {"supercell_vectors_Å": [[6.005, 6.005, -6.005], [6.005, 6.005, 6.005], [6.005, -6.005, -6.005]], "the_16_nearest_atoms_from_the_guest_by_charge_Å": {"0": [["O", -0.38, 0.74, 1.96], ["O", -1.96, 0.37, -0.74], ["O", 1.96, -0.37, 0.74], ["O", 0.37, -0.74, -1.96], ["O", -0.79, -2.04, 0.37], ["O", 0.79, 2.04, -0.37], ["Y", -3.04, -1.53, -0.02], ["Y", 3.04, 1.53, 0.02], ["Y", 1.52, 0.02, 3.06], ["Y", -1.52, -0.02, -3.06], ["Y", 0.04, 3.07, 1.5], ["Y", -0.04, -3.07, -1.5], ["Al", 3.07, -1.52, 0.0], ["Al", -3.07, 1.52, 0.0], ["Al", 1.52, 0.0, -3.07], ["Al", -1.52, 0.0, 3.07]], "-1": [["O", 0.38, -0.8, -2.04], ["O", 0.8, 2.04, -0.38], ["O", 2.04, -0.38, 0.8], ["O", -0.8, -2.04, 0.38], ["O", -0.38, 0.8, 2.04], ["O", -2.04, 0.38, -0.8], ["Y", 0.03, 3.03, 1.5], ["Y", -1.5, -0.03, -3.03], ["Y", -0.03, -3.03, -1.5], ["Y", -3.03, -1.5, -0.03], ["Y", 3.03, 1.5, 0.03], ["Y", 1.5, 0.03, 3.03], ["Al", 0.02, 3.1, -1.52], ["Al", 3.1, -1.52, 0.02], ["Al", -0.02, -3.1, 1.52], ["Al", 1.52, -0.02, -3.1]]}}}, "notes": {"on all the methods": ["Charges from +1 to −3 were calculated, in a supercell of 80 atoms whose images lie 10.4 Å apart. There, at one mean-value k-point, away from Γ, VASP relaxed 64 defect structures with PBEsol, and then, with r²SCAN, the best at each charge that the defect held. A relaxation stops, often at its first step in the second functional, once it is predicted to gain under 4 meV more in the first or 8 meV in the second (16 after its first step), and that gain is counted. One that runs out of steps may have up to 50 meV left. The size correction (after Kumagai and Oba) uses a static permittivity of 11.2. Of the structures in PBEsol, 12 began from random distortions on the reported site, at charges of +1, 0 and −1. Where PBEsol left other forms near the best there, the lowest few were relaxed in r²SCAN too. Last, at +1, eleven in PBEsol began with two of the host's O atoms joined. That stage found no clearly lower state that is counted. Each of two sites of Al had its own search through the charges. The numbers here are for the site Al1, on which the defect costs least in r²SCAN, to within 0.05 eV, at a charge of 0.", "The levels on the other site are only for information, and are from r²SCAN's energies in the first supercell, counted from HSE06's valence-band top. On Al2 it costs 0.07 eV more in mid-gap, and has (0/−1) at 1.46 eV.", "Only the nearest neighbours are listed, so longer bonds may be left out.", "An element's sites are numbered in the order in which the structure lists them.", "Every value leaves out spin–orbit coupling, which in r²SCAN hardly changes the host's gap.", "The host was relaxed with its symmetry kept. On a coarser k-mesh that both codes took, VASP's gap with the supercell's PAW files differs from our DFT code's in HSE06 by +0.012 eV (+0.2%).", "DD-RSH-CAM's share of exact exchange comes from the electronic permittivity in r²SCAN, and wasn't made self-consistent. Fitted to the screening in the random-phase approximation on r²SCAN's bands, its inverse range is 1.45 Å⁻¹.", "The search can still miss a lower structure. In 91 settled defects of a random sample, twelve further random starting structures at each charge that they held lowered the least energy at some Fermi level by over 0.1 eV in 11, in r²SCAN's first supercell. The median of those falls was 0.4 eV (17% of the gap), and the largest 1.9 eV. Counting unstable charges too, 27 of 424 states fell by over 0.1 eV. This record's values include no such further random structures.", "To scale any error here, 0.1 eV is 1.6% of this crystal's gap in HSE06. The tests and other runs of ours that the methods' notes cite mostly used earlier builds of the programs."], "on r²SCAN": ["Aligned by the mean electrostatic potential, HSE06's valence-band top lies 0.83 eV below r²SCAN's, and its conduction-band bottom 0.31 eV above r²SCAN's, whose gap is 5.12 eV with the supercell's settings. Unless it is said below, a deep level stays put while those edges move, so its depth changes by that edge's shift.", "With r²SCAN, VASP also relaxed the states that are stable or nearly so in a larger supercell, of 160 atoms whose images lie 12.0 Å apart, and corrected them likewise. That changed their energies by −0.04 eV at 0, −0.05 eV at 0 with the hole trapped and −0.10 eV at −1. The results include those changes, while the structures and the relaxation that follows a capture are the first cell's. Any other charge takes the change of the nearest one that was repeated without a trapped carrier. Counting from the valence-band top, the first cell alone gave (0/−1) at 1.74 eV. A still larger cell might move the formation energy by up to as much again, either way.", "At the level (0/−1) the hole is localised on and around one Cd (one with 6 O neighbours). Its energy is taken from the orbital that it empties, in the distorted cell with that orbital filled, since r²SCAN would spread it out, and moves with the valence-band top from r²SCAN to HSE06. It isn't known whether the defect can turn positive, since no starting structure put a second hole into the first one's distortion.", "At a charge of −1, it has 6 O at 2.22 Å, where Al had 6 O at 1.92 Å. At a charge of 0 the defect has the localised hole. 29% of its orbital is on one Cd, with 60% in all on four O nearby. The Cd's 6 bonds to O, of 2.22 Å, shorten by between 0.00 and 0.10 Å.", "The following capture's numbers are only for information, and aren't settled, since the carrier is loosely trapped, and in an earlier test in GaN such a one's emission came out 0.8 eV too low, or 23% of its gap. At a charge of 0 the defect can capture an electron from the conduction-band bottom, which frees 4.57 eV. The atoms then move, by 1.4 amu^½ Å in mass-weighted distance, and give 0.86 eV to phonons, so the emission peaks at 3.71 eV. Of that relaxation, 0.39 eV is the correction for the cell's size, mostly for the ions' polarisation beyond it. The motion and its forces are only those within the cell. By the forces that set off that motion, the phonons' mean energy is 75 meV, and so the Huang–Rhys factor is 12. That makes the band 0.60 eV wide at half its height in the cold, and 0.63 eV at 300 K. The two states' parabolas cross 4.0 eV up, which is the classical barrier to capture without light. Any error in HSE06's gap passes into these energies.", "At a charge of +1, r²SCAN's own state would be stable. It is left out, since this method can't put a further hole's energy on the same footing as the trapped first one's, so the defect may well turn positive.", "These further numbers aren't settled. A state at a charge of +1 isn't counted, since this method can't put a further, loosely held hole on the same footing as the trapped first one. If it is counted, then by r²SCAN's own states, at +1, 0 and −1, without the trapped one, (+1/0) lies 1.17 eV above the valence-band top.", "By this method a hole also traps itself in the perfect crystal, by 0.66 eV, so no more than the rest of its depth binds it to the defect.", "O₂ is taken as no richer than at 1000 K and 1 bar, and all else is at 0 K. With the Fermi level less than 2.16 eV below the conduction-band bottom its energy is below zero, so it would form until it had pushed the Fermi level back.", "The supercell's shape and volume were held, and the strain around this Cd reaches its images, so the formation energies may be too high or too low.", "In GaN, two holes that spread as far over their neighbours as this one still came out about 0.2 eV too deep, or 6% of its gap, in the larger supercell. HSE06 often makes so wide a gap too narrow, by a few tenths of an eV or, in the widest, by over 2 eV, so levels may lie further from one edge or both than is given, and one just inside the true gap may be missed. The edges' error also passes into the formation energies of charged states, and of those with a shallow or localised carrier.", "The chemical potentials rest on energies at 0 K in r²SCAN, by our DFT code, of the elements, the host and any competing phases, each relaxed within its symmetry and searched for lower magnetic states in small cells. Those phases were picked from lists of known and predicted crystals by earlier calculations and learned potentials' estimates, so one may have been missed. Unmeasured cells that seem to be only the host with a little of the guest weren't counted."], "on HSE06": ["Our DFT code then relaxed the perfect cell and four of the defect's structures in HSE06, on the same lattice. The perfect cell's atoms moved by up to 0.01 Å, which gained 0.02 eV, and the defect's structures were given the same moves beforehand. The valence-band top and the gap of 6.28 eV are HSE06's by our DFT code for the crystal's own cell, whose atoms were relaxed likewise, but on a k-mesh and with its symmetry kept. That widened the gap by 0.03 eV.", "At each structure's end our DFT code searched for a lower electronic state, with the net spin free. The atoms were held in that search, so it can miss a state that is lower only once they have moved. For the states that count it found none more than 0.03 eV lower.", "With r²SCAN, VASP also relaxed the states that are stable or nearly so in a larger supercell, of 160 atoms whose images lie 12.0 Å apart, and corrected them likewise. That changed their energies by −0.05 eV at 0 and −0.10 eV at −1. HSE06 wasn't run in that cell, and its energies at those charges are given the same changes. Any other charge takes the change of the nearest one that was repeated without a trapped carrier. Where its own hole is spread and not trapped, that state takes the change of the one without it.", "As the Fermi level rises through the gap, the defect's charge goes from +1 to 0, then −1. (+1/0) lies 0.82 eV above the valence-band top and 5.47 eV below the conduction-band bottom. (0/−1) lies 1.12 eV above the valence-band top and 5.17 eV below the conduction-band bottom.", "Counting from the valence-band top, the study from r²SCAN's energies, in HSE06's gap of 6.25 eV on r²SCAN's structure, has (0/−1) at 1.68 eV. That study's energy at a charge of 0 isn't plain r²SCAN's, whose self-interaction tends to spread a carrier. The trapped hole's energy is taken from its orbital, as calculated in the same structure without that carrier.", "At a charge of −1, it has 6 O at 2.21 Å, where Al had 6 O at 1.93 Å. At a charge of 0, with one unpaired electron and 86% of the atoms' spin on four O and one Cd, it has 6 O at 2.13 to 2.22 Å, where Al had 6 O at 1.93 Å.", "The defect's own relaxation in HSE06 gained 0.05 eV at +1, 0.09 eV at 0 and 0.02 eV at −1. With self-interaction taken out, the study in r²SCAN traps a hole 1.68 eV from the valence-band top, at a charge of 0. Methods can differ by half an eV or more on such a carrier, even on one structure.", "At a charge of 0 the defect can capture an electron from the conduction-band bottom, which frees 5.17 eV. The atoms then move, by 1.3 amu^½ Å in mass-weighted distance, and give 0.83 eV to phonons, so the emission peaks at 4.34 eV. Of that relaxation, 0.42 eV is the correction for the cell's size, mostly for the ions' polarisation beyond it. The motion and its forces are only those within the cell. By the forces that set off that motion, the phonons' mean energy is 76 meV, and so the Huang–Rhys factor is 11. That makes the band 0.59 eV wide at half its height in the cold, and 0.62 eV at 300 K. The two states' parabolas cross 5.7 eV up, which is the classical barrier to capture without light. Any error in HSE06's gap passes into these energies. Stiff modes rule the phonons' mean energy, so the Huang–Rhys factor is a lower bound. This hybrid's light, as it's calculated here, wasn't checked against measurement.", "No starting structure put a second hole into the first one's distortion, so a state with two may lie lower than any here, which would deepen its level or add one.", "HSE06 often makes so wide a gap too narrow, by a few tenths of an eV or, in the widest, by over 2 eV, so levels may lie further from one edge or both than is given, and one just inside the true gap may be missed."], "on DD-RSH-CAM": ["Our DFT code then relaxed the perfect cell and four of the defect's structures in DD-RSH-CAM, on the same lattice. The perfect cell's atoms moved by up to 0.02 Å, which gained 0.08 eV, and the defect's structures were given the same moves beforehand. The valence-band top and the gap of 8.08 eV are DD-RSH-CAM's by our DFT code for the crystal's own cell, whose atoms were relaxed likewise, but on a k-mesh and with its symmetry kept. That widened the gap by 0.01 eV. DD-RSH-CAM's share of exact exchange falls from 100% at short range to 29% at long range, which is the inverse of the crystal's electronic permittivity, and is half way between at 0.3 Å.", "At each structure's end our DFT code searched for a lower electronic state, with the net spin free. The atoms were held in that search, so it can miss a state that is lower only once they have moved. For the states that count it found none more than 0.03 eV lower.", "With r²SCAN, VASP also relaxed the states that are stable or nearly so in a larger supercell, of 160 atoms whose images lie 12.0 Å apart, and corrected them likewise. That changed their energies by −0.05 eV at 0 and −0.10 eV at −1. DD-RSH-CAM wasn't run in that cell, and its energies at those charges are given the same changes. Any other charge takes the change of the nearest one that was repeated without a trapped carrier. Where its own hole is spread and not trapped, that state takes the change of the one without it.", "As the Fermi level rises through the gap, the defect's charge goes from +1 to 0, then −1. (+1/0) lies 1.74 eV above the valence-band top and 6.34 eV below the conduction-band bottom. (0/−1) lies 1.87 eV above the valence-band top and 6.21 eV below the conduction-band bottom.", "Counting from the valence-band top, the study from r²SCAN's energies, in HSE06's gap of 6.3 eV, has (0/−1) at 1.68 eV. That puts (0/−1) 4.57 eV below HSE06's conduction-band bottom. That study's energy at a charge of 0 isn't plain r²SCAN's, whose self-interaction tends to spread a carrier. The trapped hole's energy is taken from its orbital, as calculated in the same structure without that carrier.", "At a charge of −1, it has 6 O at 2.21 Å, where Al had 6 O at 1.92 Å. At a charge of +1, with two unpaired electrons and 90% of the atoms' spin on six O and one Cd, it has 6 O at 2.11 Å, where Al had 6 O at 1.92 Å.", "The defect's own relaxation in DD-RSH-CAM gained 0.07 eV at +1, 0.11 eV at 0 and 0.02 eV at −1. With self-interaction taken out, the study in r²SCAN traps a hole 1.68 eV from the valence-band top, at a charge of 0. Methods can differ by half an eV or more on such a carrier, even on one structure.", "At a charge of 0 the defect can capture an electron from the conduction-band bottom, which frees 6.21 eV. The atoms then move, by 1.4 amu^½ Å in mass-weighted distance, and give 0.87 eV to phonons, so the emission peaks at 5.34 eV. Of that relaxation, 0.40 eV is the correction for the cell's size, mostly for the ions' polarisation beyond it. The motion and its forces are only those within the cell. By the forces that set off that motion, the phonons' mean energy is 77 meV, and so the Huang–Rhys factor is 11. That makes the band 0.61 eV wide at half its height in the cold, and 0.64 eV at 300 K. The two states' parabolas cross 8.2 eV up, which is the classical barrier to capture without light. Any error in DD-RSH-CAM's gap passes into these energies. Stiff modes rule the phonons' mean energy, so the Huang–Rhys factor is a lower bound. This hybrid's light, as it's calculated here, wasn't checked against measurement.", "No starting structure put a second hole into the first one's distortion, so a state with two may lie lower than any here, which would deepen its level or add one.", "The charge 0 is stable by only 0.07 eV, which is within this method's error, so it may not be stable at all. In our tests on oxides of Zn, Cd or main-group metals, DD-RSH-CAM's gap was usually wider than the measured one, in nine of them by 0.7 eV on average. So this gap may be too wide, and levels may lie nearer one edge or both than is given.", "The search can miss holes that are trapped on separate anions, and the hybrid was given a further start for them only where its notes say so, on one choice of atoms. So a state with several holes may lie lower than any here, by some tenths of an eV or more, which would move or add levels on the valence band's side."]}, "run_times": ["HSE06 single point, with a search for lower states, in our DFT code, 2 runs (80 atoms): 205 to 239 s each on 8 vCPUs (AMD EPYC, Intel Xeon).", "HSE06 relaxation, with a search for lower states, in our DFT code, 5 runs (80 atoms): 130 to 2,214 s each on 8 vCPUs (AMD EPYC, Intel Xeon).", "HSE06 band edges of the host in our DFT code (80 atoms): 66 s on 16 vCPUs (AMD EPYC).", "HSE06 relaxation of the host's own cell in our DFT code (80 atoms): 94 s on 8 vCPUs (AMD EPYC).", "HSE06 band edges of the host in our DFT code (80 atoms): 434 s on 8 vCPUs (Intel Xeon).", "DD-RSH-CAM single point, with a search for lower states, in our DFT code, 2 runs (80 atoms): 135 to 325 s each on 8 vCPUs (AMD EPYC).", "DD-RSH-CAM relaxation, with a search for lower states, in our DFT code, 5 runs (80 atoms): 237 to 7,250 s each on 8 vCPUs (AMD EPYC, Intel Xeon).", "DD-RSH-CAM band edges of the host in our DFT code (80 atoms): 80 s on 16 vCPUs (AMD EPYC).", "DD-RSH-CAM relaxation of the host's own cell in our DFT code (80 atoms): 570 s on 8 vCPUs (Intel Xeon).", "DD-RSH-CAM band edges of the host in our DFT code (80 atoms): 540 s on 8 vCPUs (Intel Xeon).", "HSE06 single point of a reference in our DFT code, 2 runs (1 to 2 atoms): 11 to 36 s each on 8 vCPUs (AMD EPYC).", "r²SCAN single point, with a search for lower states, in our DFT code, 3 runs (80 atoms): 51 to 143 s each on 8 vCPUs (Intel Xeon).", "r²SCAN single point of a reference in our DFT code, 2 runs (1 to 2 atoms): 3 s each on 8 vCPUs (AMD EPYC)."]}